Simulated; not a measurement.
{"formula": "Cu2NiO4", "space_group": "C2/c", "property": "magnetic ground state among collinear orders", "method": {"name": "r²SCAN+U (U = 2.4 eV on Ni)", "program": "dft", "known_error": "On oxides and halides with a U in our tests, it told rightly whether a magnet has a net moment or is an antiferromagnet in 158 of 184, missed measured ordered moments by 0.3 μB on average, and gave an order to 10 of 11 that really have none. Its competing phases and elements may have used one too. Put on one zero, their energies agreed within 0.13 meV per atom in nine of ten, but about one magnetic run in fifty ended in another state."}, "notes": ["The moments are spins alone, and a site's is that within a sphere whose radius is about 0.4 of its atom's shortest bond.", "r²SCAN binds monovalent Cu in oxides too weakly against divalent Cu and the metal, by about 0.1 eV for each Cu atom in our test against measurement. So it makes Cu₂O unstable against CuO and Cu, though the real one is stable.", "In our tests on oxides of divalent Mn or Ni, the gap in r²SCAN with a U was mostly too narrow, by up to 1.8 eV."], "caution": "Some of these results are doubtful; see the notes after them.", "structure": {"cell": {"a": 7.344, "b": 9.602, "c": 5.285, "beta": 133.24}, "sites": [["Cu", "4a", 0, 0, 0], ["Cu", "4c", 0.25, 0.25, 0], ["Ni", "4e", 0, 0.4186, 0.25], ["O", "8f", 0.1776, 0.1617, 0.6366], ["O", "8f", 0.2001, 0.4166, 0.7782]], "relaxed_in": "r²SCAN+U (U = 2.4 eV on Ni)", "starting_structure": "a calculated one from the Materials Project"}, "values": {"magnetic_order": "antiferromagnetic", "kind_of_order_is_decided_in_this_method": true, "net_moment_μB_per_formula_unit": 0.0, "site_moments_μB": {"Ni": [1.68, -1.68]}, "list_of_orders": [{"order": "the ground state's order (spins opposed in all of the Ni–Ni pairs at 3.07 Å, half at 4.20 Å, half at 6.04 Å and none at 6.06 Å)", "energy_meV_per_magnetic_atom": -11.6}, {"order": "spins opposed in half of the Ni–Ni pairs at 3.07 Å, half at 4.20 Å, none at 6.04 Å and half at 6.06 Å", "energy_meV_per_magnetic_atom": -9.9}, {"order": "spins opposed in half of the Ni–Ni pairs at 3.07 Å, all at 4.20 Å, half at 6.04 Å and half at 6.06 Å", "energy_meV_per_magnetic_atom": -9.1}, {"order": "spins opposed in none of the Ni–Ni pairs at 3.07 Å, all at 4.20 Å, all at 6.04 Å and none at 6.06 Å", "energy_meV_per_magnetic_atom": -7.3}, {"order": "parallel spins", "energy_meV_per_magnetic_atom": 0}]}, "ground_state": {"method": "r²SCAN+U", "program": "dft", "energy_above_hull_meV_per_atom": 75}, "notes_on_the_results": {"notes": ["By their coarse meshes of k-points, the list's energies can be several meV off.", "Spins are opposed in all of the Ni–Ni pairs at 3.07 Å and in half at 4.20 Å. The spins form alternating (1 1 −2) layers, 2.3 Å apart.", "This is the lowest state found from 11 collinear starts. The list's distances and energies, per Ni, are from rougher runs with fewer k-points, on the structure relaxed from parallel spins. With the full k-points, and relaxed only where that promised a gain, this state lies 11.5 meV per Ni below parallel spins. Relaxing this order promised next to no gain, so its structure is the one to which the parallel start relaxed. The list leaves out further states, from −6.9 up."]}}